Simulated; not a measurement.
{"subject": "InGaZnO₄ with Sc on 6.25% of the In sites (7.7×10²⁰ cm⁻³)", "series": ["Dopants on 6.25% of the In sites of InGaZnO₄ (7.7×10²⁰ cm⁻³)", "Sc on In in InGaZnO₄"], "host": {"name": "InGaZnO₄", "space_group": "R3m", "conventional_vectors_ang": {"a": [-1.655, 2.867, 0.0], "b": [3.311, 0.0, 0.0], "c": [0.0, 0.0, -25.765]}, "about": "Its lattice was relaxed beforehand in our DFT code, with r²SCAN. It's a crystal with its Ga and Zn in separate layers. Real IGZO has those mixed, and in transistors is mostly amorphous.", "conduction_edge_at": "Γ", "valence_edge_at": "0.33 of the way from Γ to Z"}, "cell": {"about": "One neutral dopant in a periodic cell with the undoped lattice, so the dopants form an ordered array, all of them substitutional, with no pairs, clusters or compensating defects. It doesn't show whether so much can be dissolved, or how much of it would be active in a real sample. In particular, one neutral dopant can't form a negative DX centre by taking another's electron.", "formula": "Zn16In15Ga16O64Sc", "nearest_dopants_apart_ang": 11.5, "vectors_ang": [[-6.621, 3.823, 8.588], [6.621, 3.823, 8.588], [0.0, 7.646, -8.588]]}, "structure": {"method": "r²SCAN in VASP 6.6.1 (our patched build), on a k-mesh of 3×3×3, through Γ, with our own optimiser. PBEsol first relaxed 6 starts with no symmetry in a cell of 63 atoms: the dopant on its site, with its neighbours moved out or in, with a bond broken in either of two ways, and shaken. r²SCAN then relaxed the lowest few there, each with the symmetry that it nearly had, and the best once more with no symmetry and a bond stretched. The lowest, and up to three others that might be lower at this concentration, were then relaxed in this cell. A form with less symmetry is taken only if it's lower by about 0.03 eV. In r²SCAN, a dopant whose valence differs from the replaced atom's began with a moment, and unless one is given lost it, or was lower without it. A hybrid's own relaxation, which wasn't run, might trap a carrier that this leaves free.", "site": "In site, beside 6 O", "point_group": "3m", "keeps_the_site's_symmetry": true, "dopant's_move_ang": 0.02, "bonds_ang": ["O 2.142", "O 2.142", "O 2.142", "O 2.156", "O 2.156", "O 2.156"], "the_replaced_atom's_bonds_ang": ["O 2.185", "O 2.185", "O 2.185", "O 2.191", "O 2.191", "O 2.191"], "atoms_near_the_dopant_ang": ["Sc 0.000 0.000 0.000", "O 1.612 0.931 1.059", "O 0.000 -1.862 1.059", "O -1.612 0.931 1.059", "O 1.630 -0.941 -1.052", "O 0.000 1.882 -1.051", "O -1.630 -0.941 -1.051", "O 0.000 0.000 -3.022", "In 1.650 2.860 0.015", "In -1.652 -2.859 0.015", "In -1.650 2.860 0.015", "In -3.302 -0.001 0.015", "In 1.651 -2.859 0.015", "In 3.302 -0.001 0.015", "Ga 1.655 -0.956 -3.002", "Ga 0.000 1.911 -3.002", "Ga -1.655 -0.956 -3.002", "Zn 1.651 0.953 3.028", "Zn 0.000 -1.906 3.028", "Zn -1.651 0.953 3.028", "O 0.000 0.000 3.612", "O 3.306 1.909 -1.050", "O 0.000 -3.818 -1.050", "O -3.306 1.909 -1.050", "O 3.306 -1.909 1.073", "O 0.000 3.818 1.073", "O -3.306 -1.909 1.073"]}, "lattice_strain": {"method": "r²SCAN in VASP 6.6.1 (our patched build): the doped cell's stress, less the undoped cell's and corrected for the plane waves' cutoff and the forces left on its atoms, over the host's stiffness. This is the strain that would free the cell, to first order, averaged over the dopant's orientations. It includes the free carriers' own effect. The bands below are at the undoped lattice, and the gap's further change is the undoped host's under this strain, in r²SCAN.", "known_error": "Against measured lattices, for 17 dopants in Si, Ge, diamond, GaAs, GaSb and two oxides, the median error in the strain over the dopants' density was 0.25 Å³, or 9%, with every sign right, which passed our check. In those oxides, Nb's in SrTiO₃ was 1% too large, and Sn's in In₂O₃ 37% too small. It has no layered host.", "mean_linear_strain_percent": -0.053, "by_axis_percent": {"across c": -0.056, "along c": -0.048}, "linear_strain_over_the_dopants'_density_ang3": -0.7, "gap's_further_change_eV": 0.006}, "bands": {"method": "Each method is a self-consistent run in VASP 6.6.1 (our patched build) on the structure above, with a Gaussian smearing of 0.08 eV and no spin–orbit coupling. Our own script unfolds its orbitals by projecting them on the host's Bloch states. A doped cell's band edge is where most of the weight of the host's edge state has gone, so the dopant's own states may lie in the gap beyond it. Where the dopant splits degenerate states, an edge or valley is the mean of those that fold onto one k-point of the cell. Changes are from the same cell with no dopant, and an edge's own shift is against the mean potential at the cores of the host's atoms beyond the dopant's neighbours. A share on an atom is that of the weight within all the atoms' spheres. Carriers count as free where over half of their orbital (or 35%, if that gives a whole number of them) lies on the host's few states nearest the edge, or nearly all on its nearest dozen, and the edge itself holds some. Two filled orbitals that share one such state evenly count as one. The plane waves reach 430 eV, with the PAW files Ga_d_GW, In_d_GW, O_GW, Sc_sv and Zn_GW. The array folds host states near the conduction edge onto each other, and the dopant's self-consistent potential mixes them. The scattering potential is the root-mean-square matrix element between those that first become nearly level, about 1.09 eV from the edge and 0.60 Å⁻¹ apart, times the cell's volume. Where a second band is nearly level at the same wavevector, the mean includes the element with it too, which may be zero by symmetry. In the Born approximation the rate of scattering between them goes as its square. It isn't a mobility, and says nothing of scattering between other states. It's left out where the dopant mixes them strongly with further levels. Levels are from the doped cell's valence edge, and their ranges are over the k-points that were run. The dopant's own are the states with over a quarter of their weight on it, within the energies that were looked at.", "known_error": "For 11 isovalent dopants in tetrahedral hosts and In₂O₃, HSE06's change of gap, with the lattice free, always had the measured sign, and a median error of 0.02 eV, or 18% (15 to 34% in the meta-GGAs). It missed our check on the differences between one host's dopants. In our tests on F in ZnO and Al in Si, a cutoff of 620 eV with finer grids moved the meta-GGAs' change of gap, Fermi level and mass by at most 1%. For Al in 54 atoms of Si, a finer k-mesh moved HSE06's by 3%, 1% and under 1%. The array's shape matters. For 147 dopants in two shapes of cell, scaled to one concentration, r²SCAN's change of gap differed by a median of 0.012 eV (28% of it), and for one in ten by over 0.04 eV, or more than its own size. ", "r²SCAN, a meta-GGA": {"k_mesh": "3×3×3, through Γ", "spin": "It was run without spin.", "outcome": "It gives no free carriers.", "undoped_gap_eV": 1.746, "gap_change_eV": 0.072, "conduction_edge": {"shift_eV": 0.071, "weight_kept_percent": 99, "on_the_dopant_percent": 0.5}, "valence_edge": {"shift_eV": -0.001, "weight_kept_percent": 100, "on_the_dopant_percent": 0.0}, "gap_between_the_cell's_filled_and_empty_bands_at_the_k_points_run_eV": 1.817, "conduction_band_at_the_level_that_one_electron_for_each_dopant_would_reach": {"slope_over_the_undoped_band's": 1.0, "with_only_the_seven_nearest_put_down_to_the_array": 0.99, "with_the_array's_own_slowing": 0.99, "weight_kept_percent": 98, "on_the_dopant_percent": 0.4, "on_the_replaced_atom_when_undoped_percent": 1.8}, "scattering_potential_for_electrons_eV_ang3": 54.0, "dopant's_own_levels": [{"shell": "d", "lies": "in the conduction band", "mean_eV": 4.99, "range_eV": [4.8, 5.19], "filled_percent": 0, "on_the_dopant_percent": 59}], "energies_looked_at_eV": [-1.2, 5.3]}, "TASK, a meta-GGA made for band gaps": {"k_mesh": "3×3×3, through Γ", "spin": "It was run without spin.", "outcome": "It gives no free carriers.", "undoped_gap_eV": 2.672, "gap_change_eV": 0.07, "conduction_edge": {"shift_eV": 0.067, "weight_kept_percent": 99, "on_the_dopant_percent": 0.3}, "valence_edge": {"shift_eV": -0.002, "weight_kept_percent": 100, "on_the_dopant_percent": 0.0}, "gap_between_the_cell's_filled_and_empty_bands_at_the_k_points_run_eV": 2.742, "conduction_band_at_the_level_that_one_electron_for_each_dopant_would_reach": {"slope_over_the_undoped_band's": 1.0, "with_only_the_seven_nearest_put_down_to_the_array": 1.0, "with_the_array's_own_slowing": 0.99, "weight_kept_percent": 98, "on_the_dopant_percent": 0.3, "on_the_replaced_atom_when_undoped_percent": 1.7}, "scattering_potential_for_electrons_eV_ang3": 63.0, "dopant's_own_levels": [{"shell": "d", "lies": "in the conduction band", "mean_eV": 5.55, "range_eV": [5.35, 5.69], "filled_percent": 0, "on_the_dopant_percent": 70}], "energies_looked_at_eV": [-1.1, 6.2]}, "LAK, a meta-GGA made for gaps and bonding": {"k_mesh": "3×3×3, through Γ", "spin": "It was run without spin.", "outcome": "It gives no free carriers.", "undoped_gap_eV": 1.978, "gap_change_eV": 0.069, "conduction_edge": {"shift_eV": 0.068, "weight_kept_percent": 99, "on_the_dopant_percent": 0.5}, "valence_edge": {"shift_eV": -0.001, "weight_kept_percent": 100, "on_the_dopant_percent": 0.0}, "gap_between_the_cell's_filled_and_empty_bands_at_the_k_points_run_eV": 2.046, "conduction_band_at_the_level_that_one_electron_for_each_dopant_would_reach": {"slope_over_the_undoped_band's": 1.0, "with_only_the_seven_nearest_put_down_to_the_array": 0.99, "with_the_array's_own_slowing": 0.99, "weight_kept_percent": 98, "on_the_dopant_percent": 0.4, "on_the_replaced_atom_when_undoped_percent": 1.8}, "scattering_potential_for_electrons_eV_ang3": 54.0, "dopant's_own_levels": [{"shell": "d", "lies": "in the conduction band", "mean_eV": 5.16, "range_eV": [4.95, 5.37], "filled_percent": 0, "on_the_dopant_percent": 62}], "energies_looked_at_eV": [-1.2, 5.5]}, "no_result": {"HSE06": "It wasn't run in this cell."}, "agreement": "The methods agree on the number of free carriers. At the undoped lattice the gap widens in r²SCAN, TASK and LAK."}, "run_times": ["PBEsol relaxation of a doped cell in VASP, 6 runs (63 atoms): 323 to 579 s each on 8 vCPUs (AMD EPYC, Intel Xeon).", "r²SCAN relaxation of a doped cell in VASP, 3 runs (63 to 112 atoms): 2,213 to 4,025 s each on 32 vCPUs (AMD EPYC).", "r²SCAN bands of the doped cell in VASP (112 atoms): 1,466 s on 32 vCPUs (Intel Xeon).", "r²SCAN bands of the undoped cell in VASP (112 atoms): 1,329 s on 32 vCPUs (Intel Xeon).", "TASK bands of the doped cell in VASP (112 atoms): 1,991 s on 32 vCPUs (AMD EPYC).", "TASK bands of the undoped cell in VASP (112 atoms): 3,031 s on 32 vCPUs (AMD EPYC).", "LAK bands of the doped cell in VASP (112 atoms): 2,031 s on 32 vCPUs (AMD EPYC).", "LAK bands of the undoped cell in VASP (112 atoms): 1,080 s on 32 vCPUs (Intel Xeon).", "r²SCAN stress of the doped cell in VASP (112 atoms): 2,896 s on 32 vCPUs (AMD EPYC).", "r²SCAN stress of the undoped cell in VASP (112 atoms): 1,818 s on 32 vCPUs (AMD EPYC)."]}